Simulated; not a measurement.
{"formula": "Li4Ce3Ge4", "space_group": "Immm", "property": "surface energy and work function", "of": {"face": "(0 0 1)", "terminations": ["half a plane of Ce, with 2 Li at 0.56 Å beneath it as cut", "half a plane of Ce, with CeGe2 at 1.95 Å beneath it as cut"]}, "method": {"name": "r²SCAN on a slab", "program": "dft", "known_error": "In our r²SCAN tests on four faces of Fe and Ni, work functions were 0.25 to 1.0 eV too low, and Fe's mean surface energy matched measurement; other magnets' are untested."}, "notes": ["The slab was started in the crystal's magnetic order, and no other was tried at the face.", "Its f electrons can settle in other orbitals than the crystal's, which isn't checked directly. In our tests that moved a metal's surface energy by about 0.1 J/m², and made an oxide's far too high.", "The surface stress is rough: in our test on one face of a metal, it went from 0.8 to 1.9 N/m with the mesh and the thickness.", "The moments are sizes, for each element's outermost atoms, however deep those lie. Each is within a sphere whose radius is about 0.4 of its atom's shortest bond, so a change in that bond at the face changes the value by that alone.", "The cut leaves half of one plane on each side, and a face that ends in a whole plane can have very different values.", "The cut breaks 14.7 Ce–Ge (3.13 to 3.61 Å), 9.8 Li–Ce (3.12 to 3.17 Å), 6.5 Li–Ge (2.66 to 2.67 Å) and 4.9 Ce–Ce (3.91 to 3.97 Å) bonds per nm², for the two new faces together.", "The slab's two sides differ, so its energy and stress are their means, and any pair of numbers is in the order of the terminations.", "The slab is bare and stoichiometric. A learned potential (PET-OMat) chose its cut and starting positions, from which r²SCAN relaxed it, with its middle held. A reconstruction may have been missed, and no other thickness was tried.", "The remaining notes are on the crystal's structure and ground state.", "r²SCAN leaves the 4f electron of trivalent Ce at the Fermi level, which can make an insulator a metal. A partly filled 4f shell has several states in r²SCAN, and a calculation can end in one that is up to 0.1 eV per atom above the lowest.", "r²SCAN can give a metal moments that are too large, or that the real one lacks, and can choose the wrong order."], "caution": "Some of these results are doubtful; see the notes after them.", "structure": {"cell": {"a": 4.458, "b": 6.872, "c": 14.715}, "sites": [["Li", "8l", 0, 0.3102, 0.3291], ["Ce", "2a", 0, 0, 0], ["Ce", "4j", 0.5, 0, 0.3672], ["Ge", "4h", 0, 0.1831, 0.5], ["Ge", "4i", 0, 0, 0.213]], "relaxed_in": "r²SCAN", "starting_structure": "a measured one from the Crystallography Open Database", "slab": {"atoms": 44, "thickness_A": 14.7, "surface_cell": {"a": 8.19, "b": 8.19, "gamma": 65.9}}}, "values": {"mean_surface_energy_J_per_m2": 1.01, "work_function_eV": [2.8, 2.27], "mean_tensile_surface_stress_averaged_over_directions_N_per_m": 0.6, "outer_atoms_move_out_from_slab_middle_A": [{"Ce": -0.39}, {"Ce": -0.28}], "moment_within_spheres_of_topmost_atoms_μB": [{"Ce": 0.98}, {"Ce": 1.07}], "their_moment_within_spheres_in_the_crystal_μB": [{"Ce": 0.92}, {"Ce": 0.92}]}, "ground_state": {"method": "r²SCAN", "program": "dft", "energy_above_hull_meV_per_atom": 0, "magnetic_order": "antiferromagnetic", "kind_of_order_is_decided_in_this_method": false}, "notes_on_the_results": {"notes": ["The final run, on a finer mesh than the relaxation's, leaves forces of up to 0.11 eV/Å, so the moves are rough.", "Another cut of this face gives 1.13 J/m², as the mean of its two sides.", "The remaining notes are on the crystal's structure and ground state.", "The magnetic order is undecided, since the lowest states are too close to rank with confidence.", "The magnetic order is in doubt, since the runs that ranked the orders may have filled the orbitals differently.", "In its magnetic order, a distortion shifts atoms by up to 0.02 Å, which is averaged out in the structure that is given."]}, "run_times": {"this_property": ["The learned potential PET-OMat, first guess at the structure, which DFT may not use (22 atoms): 8 s on 4 vCPUs (AMD EPYC).", "The learned potential PET-OMat, screening and relaxations of candidate slabs, 5 runs: from 8 s (at most 96 atoms) to 6.1 min (at most 96 atoms, 11 faces) on 16 vCPUs (AMD EPYC), summing to 13 min.", "r²SCAN relaxation in a fixed cell, 4 runs (spin-polarised, cell with vacuum): from 4.4 min (44 atoms, 25 k-points, 5 steps) to 35 min (110 atoms, 9 k-points, 15 steps) on 16 vCPUs (Intel Xeon), summing to 62 min.", "r²SCAN single point, 7 runs (spin-polarised): from 2.0 min (22 atoms, 480 k-points) to 78 min (110 atoms, 16 k-points, cell with vacuum) on 16 vCPUs, summing to 2.1 h.", "Together these used 53 vCPU-hours.", "These runs were for 4 cuts of its faces together."]}}